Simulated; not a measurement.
{"formula": "SmAlO3", "space_group": "Pnma", "property": "the elastic constants, and the bulk, shear and Young's moduli", "method": {"name": "small strains, starting from the crystal as relaxed in vdW-DF2", "program": "VASP 6.6.1", "run_in": "vdW-DF2", "as_run": ["VASP strained the relaxed crystal, in vdW-DF2."], "in_general": "The cell is strained slightly along each independent direction, its atoms are relaxed, and the elastic constants are read from the stresses, in the ground state's own method and magnetic order. The moduli are Hill's means for a dense polycrystal at 0 K. They say how a perfect crystal gives at first, and nothing of when it yields or breaks. Our DFT code, VASP or ABINIT gives the forces and stresses, and our own scripts fit the constants to them. Outside our DFT code they also relax the atoms, and they correct VASP's stress for its cutoff.", "caveats": ["Our PAW files hold the 4f electrons of Sm in the core, as those of a trivalent ion, so its 4f moments and levels are left out unless a method treats that shell by name."]}, "notes": ["VASP strained the relaxed crystal, in vdW-DF2."], "values": {"bulk_modulus_in_GPa": 169, "shear_modulus_in_GPa": 104, "Young's_modulus_in_GPa": 260}, "structure": {"cell": {"a": 5.434, "b": 7.653, "c": 5.399}, "sites": [["Sm", "4c", 0.034, 0.25, 0.4922], ["Al", "4a", 0, 0, 0], ["O", "4c", 0.487, 0.25, 0.5701], ["O", "8d", 0.2188, 0.5374, 0.7194]], "relaxed_in": "vdW-DF2", "starting_structure": "a measured one from the Crystallography Open Database"}, "notes_on_the_results": {"notes": ["Elastic constants in GPa (atoms relaxed under strains of about 1%, x along a and y in the plane of a and b): C₁₁ = 257, C₁₂ = 103, C₁₃ = 91.2, C₂₂ = 281, C₂₃ = 131, C₃₃ = 346, C₄₄ = 131, C₅₅ = 81.7, C₆₆ = 139.", "A polycrystal, by Hill's mean: bulk modulus 169 GPa, shear modulus 104 GPa, Young's modulus 260 GPa, Poisson's ratio 0.24."]}, "run_times": {"this_calculation": ["The learned potential PET-OMat, finite-difference Hessian to precondition DFT's relaxation, 7 runs (20 atoms): 10 to 16 s each on 4 vCPUs (Intel Xeon), summing to 90 s.", "VASP, vdW-DF2 relaxation in a fixed cell for the elastic constants, 7 runs (20 atoms, 90 k-points): from 88 s (2 steps) to 4.9 min (5 steps) on 32 vCPUs, summing to 24 min.", "Together these used 13 vCPU-hours."]}}